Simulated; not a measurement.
{"formula": "SnO2", "space_group": "P4_2/mnm", "property": "relaxed structure and ground state", "method": {"name": "HSEsol", "program": "dft", "in_general": "The crystal is relaxed with density functional theory in a plane-wave PAW code, using HSEsol, a hybrid of PBEsol with a quarter of exact exchange at short range, with spin. DFT starts from a learned potential's guess (PET-MAD or PET-OMat) where that lies near the starting structure, and from the starting structure too where the guess goes far. A few collinear magnetic orders are tried wherever a moment survives, and the relaxation keeps the starting symmetry unless such an order lowers it. All this is at 0 K, for perfectly ordered crystals, without zero-point energy, spin–orbit coupling, a Hubbard U or long-range dispersion forces. Here r²SCAN relaxes each crystal first and searches its magnetic orders. HSEsol then relaxes it again on a coarser k-mesh, and its energy is corrected to the usual mesh by the change that r²SCAN shows between the two. In HSE06, where we tested it, that leaves an error of about 2 meV per atom in an insulator, and up to 20 in a metal. Where both functionals give a crystal no moments and a gap of over 0.15 eV, and r²SCAN shows that the coarser mesh displaces its structure, that is corrected in the same way.", "caveats": ["HSEsol keeps HSE06's screening length, which HSE06's authors chose partly by its agreement with 13 solids' measured band gaps, and this crystal may have been among them."]}, "structure": {"cell": {"a": 4.719, "c": 3.172}, "sites": [["Sn", "2a", 0, 0, 0], ["O", "4f", 0.3059, 0.3059, 0]], "relaxed_in": "HSEsol", "starting_structure": "a measured one from the Crystallography Open Database", "before_relaxation": {"space_group": "P4_2/mnm", "cell": {"a": 4.737, "c": 3.186}, "sites": [["Sn", "2a", 0, 0, 0], ["O", "4f", 0.3056, 0.3056, 0]]}}, "values": {"volume_Å3_per_atom": 11.77, "density_g_per_cm3": 7.08, "formation_energy_eV_per_atom": -1.785, "band_gap_eV": 3.07, "least_direct_gap_eV": 3.07, "magnetic_order": "none"}, "measured": ["Measured at an unlisted temperature: a = 4.737 Å and c = 3.186 Å (Bolzan et al., Acta Crystallographica B, 1997; COD 2101853). The relaxed volume is 1.2% smaller. In the measured cell, the relaxed fractional coordinates put every atom within 0.01 Å of its measured place."], "notes_on_the_results": {"notes": ["Relaxed SnO₂: space group P4_2/mnm, 6 atoms in the primitive cell, 11.77 Å³ per atom, 7.08 g/cm³", "Neighbours: Sn has 6 O (2 at 2.04 and 4 at 2.05 Å) [SnO₆ octahedron, angles 78 to 102°]. O has 3 Sn (1 at 2.04 and 2 at 2.05 Å). The shortest Sn–Sn distance is 3.17 Å.", "Formation energy: −1.785 eV per atom, from grey Sn (space group Fd-3m) and O₂ molecules.", "Magnetism: no moments.", "r²SCAN had relaxed the crystal to 12.09 Å³ per atom.", "Band gap (HSEsol): 3.07 eV, direct, at Γ. On this structure r²SCAN's gap is 2.09 eV, and direct."]}, "run_times": {"this_calculation": ["r²SCAN single point, 4 runs (6 atoms): from 1 s (64 k-points) to 7 s (175 k-points, spin-polarised) on 4 vCPUs (Intel Xeon), summing to 15 s.", "r²SCAN relaxation (6 atoms, 175 k-points, 4 steps): 6 s on 4 vCPUs (Intel Xeon).", "HSEsol relaxation (6 atoms, 64 k-points, 4 steps): 17 s on 16 vCPUs (Intel Xeon).", "r²SCAN single point with band energies, 2 runs (6 atoms, 175 k-points): 3 s (bands at 3 k-points) and 4 s (bands at 93 k-points) on 4 vCPUs (Intel Xeon).", "HSEsol single point (6 atoms, 175 k-points): 10 s on 16 vCPUs (Intel Xeon).", "Together these used 9.1 vCPU-minutes."]}}